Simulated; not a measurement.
{"material": "amorphous Al₄₀Si₄₀Ca₂₀ oxynitride with 28% N", "nominal_atomic_percent": {"Al": 16.64, "Ca": 8.32, "N": 16.35, "O": 42.04, "Si": 16.64}, "how_its_cells_were_made": "The learned potential PET-MAD-S 1.6 cooled 6 melts of about 101 atoms (starting temperature 3600 to 4100 K) at 80 to 90 K/ps, with its pressure corrected to DFT's, to 45% of their starting temperature, and then to 300 K in a few ps. VASP, in r²SCAN+rVV10 without spin, then relaxed each glass's atoms and volume at 0 K. Springs kept the hot anions from pairing. So fast a quench leaves more disorder than a real glass has, and the composition may really crystallise or unmix.", "cell": "Number 3 of 6. One cell's values scatter about the glass's.", "atoms_in_the_cell": {"Al": 17, "Ca": 8, "N": 17, "O": 42, "Si": 17}, "structure": {"method": "A learned potential's quench, last relaxed in r²SCAN+rVV10 by our DFT code.", "cubic_cell_side_angstrom": 10.759, "positions_angstrom": {"Al": [[7.84, 4.19, 9.6], [2.33, 3.65, 3.91], [7.9, 8.76, 0.7], [5.22, 3.13, 3.41], [2.65, 6.4, 2.79], [6.14, 10.66, 2.24], [3.71, 6.51, 10.7], [9.47, 9.99, 4.55], [0.27, 4.11, 9.35], [4.07, 8.85, 2.29], [0.67, 4.6, 6.37], [5.7, 1.74, 8.67], [4.04, 1.79, 1.09], [6.39, 2.45, 0.34], [8.79, 4.45, 4.87], [1.43, 6.96, 8.05], [2.5, 9.11, 10.32]], "Ca": [[3.41, 4.17, 8.25], [4.53, 0.53, 4.65], [9.96, 3.53, 1.99], [9.97, 7.14, 3.92], [4.27, 8.15, 7.57], [0.09, 7.08, 0.09], [0.88, 0.91, 0.07], [1.61, 9.56, 5.44]], "N": [[7.34, 5.11, 5.87], [5.5, 9.36, 3.37], [2.43, 2.41, 0.83], [3.37, 10.25, 9.2], [1.16, 5.15, 8.07], [7.66, 7.86, 9.88], [0.59, 4.62, 0.35], [8.07, 5.44, 3.31], [0.4, 2.78, 6.27], [7.4, 5.33, 0.37], [1.13, 9.27, 0.68], [8.43, 9.52, 7.79], [8.15, 0.3, 5.45], [9.01, 2.72, 4.33], [2.18, 7.5, 6.51], [5.21, 1.15, 10.41], [7.75, 0.65, 2.74]], "O": [[8.23, 8.7, 3.95], [0.06, 8.06, 8.44], [6.35, 3.22, 9.47], [8.92, 10.18, 0.61], [4.54, 0.63, 2.29], [4.1, 1.8, 7.82], [6.22, 7.13, 4.61], [7.15, 5.54, 8.58], [10.69, 9.26, 3.33], [2.19, 4.8, 5.34], [10.26, 5.28, 5.23], [10.19, 8.87, 5.88], [0.77, 2.95, 3.66], [2.46, 4.68, 2.42], [8.08, 2.15, 0.55], [3.42, 6.75, 4.26], [6.38, 9.84, 0.66], [3.72, 7.13, 1.61], [5.8, 9.58, 8.89], [6.28, 2.09, 4.38], [9.1, 7.26, 1.44], [7.03, 1.12, 7.79], [5.36, 2.99, 1.63], [0.84, 2.42, 8.98], [6.81, 7.52, 2.03], [5.41, 4.79, 3.78], [5.18, 6.72, 9.84], [0.0, 0.56, 4.76], [9.36, 3.97, 9.0], [9.73, 0.97, 7.7], [4.04, 9.29, 0.53], [1.6, 0.57, 7.38], [10.23, 1.41, 1.66], [8.94, 6.92, 7.12], [3.28, 4.84, 10.6], [1.09, 7.19, 2.46], [6.52, 7.62, 7.39], [2.5, 7.41, 9.63], [4.16, 5.78, 6.83], [3.7, 10.26, 6.46], [3.68, 2.62, 4.06], [2.55, 9.3, 3.1]], "Si": [[8.77, 0.84, 1.38], [3.04, 6.25, 5.75], [10.62, 2.16, 4.77], [0.4, 1.72, 7.57], [2.13, 4.05, 0.8], [9.65, 8.39, 7.34], [7.15, 8.73, 8.52], [1.13, 8.91, 2.31], [5.02, 10.2, 10.26], [6.76, 6.44, 9.97], [7.87, 6.2, 1.78], [6.72, 8.27, 3.59], [7.46, 6.25, 7.1], [7.8, 1.48, 4.27], [3.2, 0.37, 7.76], [6.62, 5.59, 4.39], [8.3, 0.37, 7.14]]}}, "density": {"method": "The volume that VASP's r²SCAN+rVV10 gave after the learned potential's quench.", "known_error": "It was 4% from the measured density (root mean square) in 45 oxide glasses and dense films.", "g_per_cm3": 2.89}, "thermal_conductivity": {"method": "Calculated by the harmonic theory of Allen and Feldman, in r²SCAN+rVV10 without spin, by our plane-wave PAW DFT code. That relaxed the cell's atoms again at its volume, to 0.003 eV/Å, and found its force constants by perturbation theory, at 500 eV and Γ. They were interpolated to 4×4×4 wavevectors, with the long-ranged forces of the Born charges. A mode's diffusivity sums its couplings to the others by the heat flux, and we gave that sum's delta function a Gaussian's standard deviation of 1.4 meV, which is four spacings of the lower half of the modes. The modes have Bose–Einstein statistics, and the structure is frozen at every temperature. Anharmonicity, the long free paths of sound waves, any electrons' heat and a film's interfaces are left out.", "known_error": "It usually reads low, and it failed its check on films. For about 55 bulk oxide glasses at room temperature, it gave a median 0.8 of the measured value, and 0.65 to 1.1 for eight in ten. About a quarter of those were measured as diffusivities, which we multiplied by our own heat capacities. For 19 oxide and nitride films the median was 0.8 too, but that range was 0.5 to 1.6, and it predicted the changes between one laboratory's films no better than assuming none. In–Zn and In–Ga–Zn oxides read 0.45 to 0.75, and no oxide of Hf or Zr could be checked. Other temperatures are nearly unchecked, and the cold values can be much lower still, as Si₃N₄'s was at 100 K.", "at_300_k_w_per_m_k": 1.03, "along_x_y_and_z_at_300_k_w_per_m_k": [1.02, 1.08, 0.999], "by_temperature_w_per_m_k": {"100 K": 0.465, "150 K": 0.683, "200 K": 0.838, "250 K": 0.95, "300 K": 1.03, "400 K": 1.14, "500 K": 1.21, "600 K": 1.25}}, "dielectric_response": {"method": "Perturbation theory in r²SCAN+rVV10 by our DFT code, on a shifted 2×2×2 mesh, with the ions' part from the harmonic modes at Γ. One soft mode can dominate that part in a cell.", "known_error": "These weren't themselves checked against measurements. In 356 oxide cells both constants were a median 2% above those of a method in VASP, whose static constant erred by about 25% against measured oxides. That one was 1.6 to 1.8 times too high for five of nine films with much La or Zr, and only 0.4 to 0.6 of the four highest measured constants, those of Nb₂O₅, SrTa₂O₆, LaLuO₃ and a bismuth borate.", "electronic_dielectric_constant": 3.04, "static_dielectric_constant": 8.47, "mean_born_charges_e": {"Al": 2.65, "Ca": 2.37, "N": -2.2, "O": -1.89, "Si": 3.11}}, "run_times": ["r²SCAN+rVV10 relaxation, perturbation theory with a field and Allen–Feldman sums in our DFT code (101 atoms): 399 s on 16 vCPUs (AMD EPYC)."]}